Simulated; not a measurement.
{"formula": "Ba3Pd2ScO9", "space_group": "P-3m1", "property": "electric field gradients and quadrupole couplings", "method": {"name": "r²SCAN", "program": "dft", "known_error": "In our tests on 74 crystals, none a known magnet or with a U, 83 quadrupole couplings lay typically 10% from the measured ones, but small ones can be far off, and in four salts with nearly degenerate d orbitals Fe's Mössbauer splittings were mostly 1.6 to 3 times too large."}, "notes": ["The gradients are for atoms at rest. Vzz is the tensor's principal value of largest size. A coupling is the size of eQVzz/h, for the isotope's tabulated quadrupole moment Q (Stone, IAEA, INDC(NDS)-0833, 2021). A site's number counts its element's sites in the structure's order.", "The gradients are those of the magnetic state, whose order, uneven filling of the orbitals or slight distortion can give a site a gradient or an asymmetry that the structure's symmetry forbids. Where it makes a site's atoms differ, the largest is given. An NQR line leaves out the hyperfine field of that order, which would split it.", "The remaining notes are on the crystal's structure and ground state.", "Without a U, r²SCAN can turn an insulating oxide or halide with moments into a metal.", "r²SCAN can give a metal moments that are too large, or that the real one lacks, and can choose the wrong order."], "caution": "Some of these results are doubtful; see the notes after them.", "structure": {"cell": {"a": 5.735, "c": 7.048}, "sites": [["Ba", "1a", 0, 0, 0], ["Ba", "2d", "1/3", "2/3", 0.3257], ["Pd", "2d", "1/3", "2/3", 0.8309], ["Sc", "1b", 0, 0, 0.5], ["O", "3e", 0.5, 0, 0], ["O", "6i", 0.1711, 0.8289, 0.6714]], "relaxed_in": "r²SCAN", "starting_structure": "a calculated one from the Alexandria database"}, "values": {"sites": {"Ba1": {"Vzz_1e21_V_per_m2": -1.6, "asymmetry": 0.0, "isotope": "137Ba", "quadrupole_coupling_size_MHz": 9.15, "highest_NQR_line_MHz": 4.58}, "Ba2": {"Vzz_1e21_V_per_m2": -0.19, "asymmetry": 0.0, "isotope": "137Ba", "quadrupole_coupling_size_MHz": 1.11, "highest_NQR_line_MHz": 0.553}, "Pd": {"Vzz_1e21_V_per_m2": null}, "Sc": {"Vzz_1e21_V_per_m2": 0.16, "asymmetry": 0.0, "Vzz_axis": "along c", "isotope": "45Sc", "quadrupole_coupling_size_MHz": 0.838, "highest_NQR_line_MHz": 0.179}, "O1": {"Vzz_1e21_V_per_m2": 17.8, "asymmetry": 0.13, "isotope": "17O", "quadrupole_coupling_size_MHz": 11.0, "highest_NQR_line_MHz": 3.29}, "O2": {"Vzz_1e21_V_per_m2": 14.7, "asymmetry": 0.02, "isotope": "17O", "quadrupole_coupling_size_MHz": 9.1, "highest_NQR_line_MHz": 2.73}}}, "ground_state": {"method": "r²SCAN", "program": "dft", "energy_above_hull_meV_per_atom": 59, "magnetic_order": "ferromagnetic", "kind_of_order_is_decided_in_this_method": false}, "notes_on_the_results": {"notes": ["In 10²¹ V/m², Vzz comes out as −1.68 (asymmetry 0.00) at Pd. That isn't given as a value, since it's what is left of large parts that cancel, on which our codes have disagreed.", "At Ba1, Ba2, O1 and O2, a coarser mesh of k-points may change the gradient by up to a quarter, or by 0.04 × 10²¹ V/m² where it is small.", "The remaining notes are on the crystal's structure and ground state.", "The ground state's Fermi level lies about 0.1 eV below a gap of about 0.4 eV, with 1 hole between them for every 15 atoms."]}, "run_times": {"this_property": ["r²SCAN single point with electric field gradients, 2 runs (15 atoms, spin-polarised): 24 s (525 k-points) and 56 s (972 k-points) on 16 vCPUs (Intel Xeon)."]}}